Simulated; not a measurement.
{"formula": "IrPd7Pt4", "space_group": "P-3m1", "property": "Bader charges", "method": {"name": "r²SCAN, with Bader's analysis of the density", "program": "our DFT code", "known_error": "In our tests on over 100 crystals, our DFT code's and VASP's mean charges of an element differed by 0.01 e in the median, and by about 0.3 e at most, in perchlorates, where our DFT code's match a calculation with all the electrons."}, "notes": ["Sites are numbered by element in the order of the structure's list, and are given only where an element's atoms differ by 0.05 e or more.", "A Bader charge is not an oxidation state: in a salt it's usually smaller, and in an alloy it also counts how the atoms share the space.", "Our own script averages the atoms' charges, and gives any maximum of the density on a bond between two like atoms of a non-metal or metalloid to those atoms.", "Electrons between the atoms, as in an electride, count as an atom's unless the density has a maximum there.", "The values leave out spin–orbit coupling."], "caution": "The crystal's structure or ground state is in some doubt; see the notes after the results.", "values": {"mean_charges_e": {"Ir": -0.02, "Pd": 0.07, "Pt": -0.11}, "charges_of_unlike_sites_e": {"Pd1": 0.11, "Pd2": 0.04, "Pd3": 0.09, "Pd4": 0.05}, "mean_basin_volumes_Å3": {"Ir": 15.3, "Pd": 14.3, "Pt": 16.0}}, "structure": {"cell": {"a": 2.757, "c": 27.252}, "sites": [["Ir", "1a", 0, 0, 0], ["Pd", "1b", 0, 0, 0.5], ["Pd", "2c", 0, 0, 0.249], ["Pd", "2d", "1/3", "2/3", 0.0804], ["Pd", "2d", "1/3", "2/3", 0.3319], ["Pt", "2d", "1/3", "2/3", 0.5839], ["Pt", "2d", "1/3", "2/3", 0.8355]], "relaxed_in": "r²SCAN", "starting_structure": "a calculated one from the Alexandria database"}, "ground_state": {"method": "r²SCAN", "program": "our DFT code", "energy_above_hull_meV_per_atom": 24, "magnetic_order": "ferromagnetic", "kind_of_order_is_decided_in_this_method": false}, "notes_on_the_results": {"notes": ["The remaining notes are on the crystal's structure and ground state.", "The magnetic order is undecided, since the lowest states are too close to rank with confidence. DFT often gives a metal weak moments that the real one lacks, so this one's may not be real.", "Spin–orbit coupling takes the ground state's largest spin moment from 0.37 to 0.20 μB."]}, "run_times": {"this_property": ["Our DFT code, r²SCAN single point with Bader charges (12 atoms, 648 k-points, spin-polarised): 41 s on 16 vCPUs (Intel Xeon)."]}}